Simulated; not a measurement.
{"formula": "Cu2InBSe4", "space_group": "I-4", "property": "point defect", "of": {"defect": "Be on B's site"}, "method": {"name": "r²SCAN supercell at one k-point, searched from several starting structures in PBEsol, corrected for its size, and set against HSE06's band edges", "program": "VASP 6.6.1, with our DFT code for the band edges and the permittivity, and pydefect 0.10.1 for the correction", "known_error": "Twenty-four acceptors' levels were 0.26 eV from measured ones on average, and mostly too deep; formation energies were 0.5 eV off for Schottky and Frenkel pairs, nearly all in halides, and a like calculation of neutral oxygen vacancies was 0.8 eV off."}, "notes": ["Charges from +1 to −1 were calculated, in a supercell of 48 atoms whose images lie 10.3 Å apart. There, at one mean-value k-point, away from Γ, VASP relaxed eight defect structures with PBEsol, and then, with r²SCAN, the best at each charge that the defect held. A relaxation stops, often at its first step in the second functional, once it is predicted to gain under 4 meV more in the first or 8 meV in the second, and that gain is counted. One that runs out of steps may have up to 50 meV left. The size correction (after Kumagai and Oba) uses a static permittivity of 11.8.", "The remaining notes are on the crystal's structure and ground state.", "r²SCAN puts Cu's and Ag's filled d levels too high, so such a compound's gap is typically 0.6 to 1.1 eV too narrow, and can close."], "caution": "Some of these results are doubtful; see the notes after them.", "values": {"host_band_gap_eV": 1.72, "stable_charges": [0, -1], "transition_levels": [{"charges": "0/-1", "above_valence_band_eV": 0.11, "below_conduction_band_eV": 1.61, "kind": "probably a shallow acceptor"}], "formation_energy_with_fermi_level_at_valence_band_top_eV": {"0": 0.44, "-1": 0.54}, "formation_energy_with_fermi_level_in_mid_gap_eV": -0.31, "growth_for_these_energies": {"favours_the_defect": "most", "chemical_potentials_from_elements_at_0_K_eV": {"Be": -1.77, "B": -0.37}, "in_equilibrium_with": ["the phases into which the crystal would decompose, in its place", "solid BSe from our own calculations", "solid BeSe from the Materials Project"]}, "unpaired_electrons": {"0": 1, "-1": 0}}, "structure": {"cell": {"a": 5.515, "c": 10.827}, "sites": [["Cu", "2a", 0, 0, 0], ["Cu", "2c", 0, 0.5, 0.25], ["In", "2b", 0, 0, 0.5], ["B", "2d", 0, 0.5, 0.75], ["Se", "8g", 0.2059, 0.2615, 0.8579]], "relaxed_in": "r²SCAN", "starting_structure": "a calculated one from the Open Quantum Materials Database"}, "ground_state": {"method": "r²SCAN", "program": "our DFT code", "energy_above_hull_meV_per_atom": 51, "magnetic_order": "none"}, "notes_on_the_results": {"notes": ["Aligned by the mean electrostatic potential, HSE06's valence-band top lies 0.55 eV below r²SCAN's, and its conduction-band bottom 0.18 eV above r²SCAN's, whose gap is 0.98 eV with the supercell's settings. Unless it is said below, a deep level stays put while those edges move, so its depth changes by that edge's shift.", "At a charge of 0 the hole has a wide orbital made of the band's own states, so that hole's energy is counted from the valence-band top, and moves with it from r²SCAN to HSE06.", "At a charge of −1, it has 4 Se at 2.22 Å, where B had 4 Se at 2.09 Å. At a charge of 0, with one unpaired electron, it has 4 Se at 2.23 Å, where B had 4 Se at 2.09 Å.", "These energies put the crystal 51 meV per atom above its competing phases of other formulas, so it is taken as level with them, which narrows the chemical potentials' range or fixes them.", "With the Fermi level at the valence-band top, the formation energy is 0.58 eV at a charge of +1. By these runs that charge is never stable, and in a larger cell the defect may not keep it.", "With the Fermi level less than 1.17 eV below the conduction-band bottom its energy is below zero, so it would form until it had pushed the Fermi level back. No growth is in equilibrium with so unstable a crystal. Its own atoms' chemical potentials are on average 0.05 eV higher than those that are used, and one element's may be many times that, which would shift the formation energies, but not the levels.", "The level (0/−1) is probably shallow, since nearly all of its depth is the correction for the cell's size. Only the nearest neighbours are listed, so longer bonds may be left out."]}, "run_times": {"this_property": ["Our DFT code, r²SCAN single point (8 atoms, 4×4×4 k-mesh): 8 s on 4 vCPUs (AMD EPYC).", "Our DFT code, HSE06 single point with band energies (8 atoms, 5×5×5 k-mesh, bands at 2 k-points): 72 s on 16 vCPUs (AMD EPYC).", "Our DFT code, r²SCAN single point with band energies (8 atoms, 128 k-points, bands at 4 k-points): 11 s on 4 vCPUs (AMD EPYC).", "Our DFT code, r²SCAN DFPT Γ-point phonons, permittivity and Born charges with their ground state (8 atoms, 128 k-points, 432-point k-mesh for the density and further k-points of its own for the field's response): 2.2 min on 16 vCPUs (AMD EPYC).", "pydefect, finite-size charge corrections, 8 runs: 2 s each on 4 vCPUs, summing to 16 s.", "Its runs, timed or not, include those on the perfect crystal, and any on an element, but not those behind its hull of competing phases."]}}